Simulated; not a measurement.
{"formula": "RbCdCl3", "space_group": "Pnma", "property": "point defect", "of": {"defect": "Tm on Cd's site"}, "method": {"name": "HSE06 supercell at one k-point, with the atoms held where r²SCAN+rVV10 left them after a search in PBEsol, and corrected for its size, with the 4f electrons of Tm held in the core, as many as Tm³⁺ has", "program": "VASP 6.6.1, with our DFT code for the band gap and the permittivities, and pydefect 0.10.1 for the correction", "known_error": "This sort of defect wasn't checked systematically, but donors' levels deeper than 0.1 eV were 0.3 eV from measured ones on average, and anion vacancies' 0.5 eV; any level at which the 4f shell of Tm gains or loses an electron is missing, and so is any charge that needs one."}, "notes": ["Charges from +1 to −1 were calculated, in a supercell of 60 atoms whose images lie 9.7 Å apart. There, at one mean-value k-point, away from Γ, VASP relaxed 13 defect structures with PBEsol, and then, with r²SCAN+rVV10, the best at each charge that the defect held. A relaxation stops, often at its first step in the second functional, once it is predicted to gain under 4 meV more in the first or 8 meV in the second, and that gain is counted. One that runs out of steps may have up to 50 meV left. The size correction (after Kumagai and Oba) uses a static permittivity of 5.5 to 7.6 by axis.", "The 4f electrons of Tm are held in the core, so any band edge, level or trapping that they would bring is left out.", "Only the nearest neighbours are listed, so longer bonds may be left out.", "The remaining notes are on the crystal's structure and ground state.", "The gap of a halide in r²SCAN+rVV10 is typically 25 to 35% too narrow, by our tests."], "caution": "Some of these results are doubtful; see the notes after them.", "structure": {"cell": {"a": 8.882, "b": 4.017, "c": 14.893}, "sites": [["Rb", "4c", 0.0745, 0.25, 0.1736], ["Cd", "4c", 0.334, 0.25, 0.9434], ["Cl", "4c", 0.2125, 0.25, 0.7909], ["Cl", "4c", 0.331, 0.25, 0.5043], ["Cl", "4c", 0.4737, 0.25, 0.1012]], "relaxed_in": "r²SCAN+rVV10", "starting_structure": "a measured one from the Crystallography Open Database"}, "values": {"host_band_gap_eV": 5.12, "stable_charges": null, "transition_levels": [{"charges": "+1/0", "above_valence_band_eV": null, "below_conduction_band_eV": null}, {"charges": "0/-1", "above_valence_band_eV": null, "below_conduction_band_eV": null}]}, "ground_state": {"method": "r²SCAN+rVV10", "program": "our DFT code", "energy_above_hull_meV_per_atom": 0, "magnetic_order": "none"}, "notes_on_the_results": {"notes": ["VASP then ran HSE06 on three of the defect's structures and on the perfect cell, with the atoms held. Those are the states that were stable in r²SCAN or might become so, and the hybrid hasn't tested any other charge. The valence-band top is the perfect cell's highest level, moved by r²SCAN's step from its k-point to the true top, and the gap of 5.1 eV is HSE06's by our DFT code.", "As the Fermi level rises through the gap, the defect's charge seems to go from +1 to 0, then −1. (+1/0) isn't settled: at a charge of 0, the study in r²SCAN, with self-interaction taken out, traps its electron, and the hybrid binds it less than that study does, and by under 0.6 eV if at all, on a structure from that study. Whatever that state's energy, the charges +1 and −1 cross 4.72 eV above the valence-band top and 0.40 eV below the conduction-band bottom, so the donor level is at least that deep. (0/−1) isn't settled: at a charge of 0, the study in r²SCAN, with self-interaction taken out, traps its electron, and the hybrid binds it less than that study does, and by under 0.6 eV if at all, on a structure from that study. The charge of −1 may not be stable at all, since the state at a charge of 0 may lie lower.", "Counting from the valence-band top, the study from r²SCAN+rVV10's energies, in the same gap, has (+1/0) at 3.99 eV. That study's energy at a charge of 0 isn't plain r²SCAN's, whose self-interaction tends to spread a carrier. The trapped electron's energy is taken from its orbital, as calculated in the same structure without that carrier.", "At a charge of +1, it has 6 Cl at 2.51 to 2.65 Å, where Cd had 6 Cl at 2.52 to 2.72 Å. At a charge of −1, it has 6 Cl at 2.50 to 2.65 Å, where Cd had 6 Cl at 2.52 to 2.72 Å, and one Cl atom has moved 1.1 Å off its site.", "With self-interaction taken out, the study in r²SCAN traps an electron 1.13 eV from the conduction-band bottom, at a charge of 0. Methods can differ by half an eV or more on such a carrier, even on one structure.", "These further numbers aren't settled. A state at a charge of 0 isn't counted, since a carrier is bound less than in r²SCAN with its self-interaction taken out. If it is counted, then by HSE06's own states, at +1, 0 and −1, (+1/0) lies 0.40 eV below the conduction-band bottom, and (0/−1) lies 0.39 eV below the conduction-band bottom.", "No starting structure put a second electron into the first one's distortion, so a state with two may lie lower than any here, which would deepen its level or add one.", "HSE06 often makes so wide a gap too narrow, by a few tenths of an eV or, in the widest, by over 2 eV, so levels may lie further from one edge or both than is given, and one just inside the true gap may be missed.", "The remaining notes are on the crystal's structure and ground state.", "Learned potentials relaxed some other structures of this formula and put them higher, and DFT didn't calculate them, so one may still be lower."]}, "run_times": {"this_property": ["Our DFT code, r²SCAN single point, 2 runs (20 atoms): 18 s (20 k-points) and 30 s (84 k-points) on 4 vCPUs (AMD EPYC).", "Our DFT code, r²SCAN single point with band energies, 2 runs (20 atoms, 20 k-points): 10 s (bands at 22 k-points) and 18 s (bands at 61 k-points) on 16 vCPUs (AMD EPYC).", "Our DFT code, HSE06 single point with band energies (20 atoms, 18 k-points, bands at 2 k-points): 2.5 min on 16 vCPUs (AMD EPYC).", "Our DFT code, r²SCAN single point with band energies (20 atoms, 32 k-points, bands at 4 k-points): 23 s on 4 vCPUs (AMD EPYC).", "Our DFT code, r²SCAN DFPT Γ-point phonons, permittivity and Born charges with their ground state (20 atoms, 20 k-points, further k-points of its own for the field's response): 61 s on 16 vCPUs (AMD EPYC).", "pydefect, finite-size charge corrections, 21 runs: 2 to 4 s each on 4 vCPUs (AMD EPYC), summing to 58 s.", "Its runs, timed or not, include those on the perfect crystal, and the semilocal search for the defect's structures."]}}